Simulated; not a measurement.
{"formula": "Mg7Si2O8(OH)6", "space_group": "P6_3", "property": "band gap", "method": {"name": "HSE06, without phonons or spin–orbit coupling, but for the values that name the coupling", "program": "dft"}, "notes": ["The remaining notes are on the crystal's structure and ground state.", "The measured crystal that matches it was made under high pressure, and may be only metastable at normal pressure."], "values": {"band_gap_eV": 6.71, "gap_type": "indirect", "valence_top_at": "M", "conduction_bottom_at": "Γ", "least_direct_gap_eV": 6.85, "least_direct_gap_at": "Γ", "band_gap_with_spin_orbit_eV": 6.71}, "structure": {"cell": {"a": 7.841, "c": 9.557}, "sites": [["Mg", "2b", "1/3", "2/3", 0], ["Mg", "6c", 0.0207, 0.2442, 0.9896], ["Mg", "6c", 0.0833, 0.4555, 0.7174], ["H", "6c", 0.0271, 0.6772, 0.8651], ["H", "6c", 0.1665, 0.4567, 0.1963], ["Si", "2a", 0, 0, 0.2004], ["Si", "2b", "1/3", "2/3", 0.4284], ["O", "2a", 0, 0, 0.37], ["O", "2b", "1/3", "2/3", 0.6023], ["O", "6c", 0.0277, 0.2011, 0.6256], ["O", "6c", 0.0984, 0.476, 0.118], ["O", "6c", 0.16, 0.708, 0.3696], ["O", "6c", 0.1684, 0.7309, 0.8625]], "relaxed_in": "r²SCAN", "starting_structure": "a measured one from the Crystallography Open Database"}, "ground_state": {"method": "r²SCAN", "program": "dft", "energy_above_hull_meV_per_atom": 0, "band_gap_eV": 5.66, "magnetic_order": "none"}, "notes_on_the_results": {"notes": ["Spin–orbit coupling doesn't change the gap in r²SCAN on this structure, and so is taken not to change HSE06's."], "on_the_method": {"known_error": "In our tests on 19 crystals other than halides to which it gave over 6 eV, HSE06 missed the measured gap, mostly an edge of absorption, by 0.65 eV on average, and was usually too narrow."}}, "run_times": {"this_property": ["HSE06 single point with band energies (58 atoms, 18 k-points, bands at 2 k-points): 60 s on 16 vCPUs (AMD EPYC).", "r²SCAN+SOC single point with band energies (58 atoms, 3×3×3 k-mesh, with a search for the band edges over many further k-points): 2.8 min on 16 vCPUs (AMD EPYC).", "Together these used 60 vCPU-minutes.", "Of these, the runs added for a study of the band edges with spin–orbit coupling (methods run: r²SCAN+SOC) used 44 vCPU-minutes.", "A calculation may also rest on runs that weren't added for it."]}}